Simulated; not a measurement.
{"property": "formation energy and charge levels of a defect in a 2D semiconductor or insulator", "host": "monolayer GaSe (GaSe type)", "formula": "GaSe", "defect": "an interstitial of Se inside the layer", "symbol": "Se_i", "series": ["Interstitials in monolayer GaSe, with what is put in changing", "Monolayers with Se as an interstitial, with the host changing"], "method": "Plane-wave PAW DFT in our DFT code, on a free-standing monolayer that repeats only in its plane, with no symmetry and no vibrations. r²SCAN+rVV10 made 77 rough relaxations in a cell of 48 sites at one k-point, from different sites, remade bonds, random moves and net spins, and from the lowest neutral shapes among 120 relaxations in the learned potential PET-MAD and in another. r²SCAN+rVV10 relaxed the lowest few at each charge in the main cell of 144 sites at Γ, and HSE06, which has no dispersion here, relaxed the lowest few of those, and each charge's shape at the next. r²SCAN+rVV10 also tried HSE06's lowest. rev-vdW-DF2 relaxed only r²SCAN+rVV10's lowest, or failing that HSE06's. Each of these three functionals has its own lattice, which is held. Forces were brought under 0.025 eV/Å. The charges from −2 to +2 were tried. The screened hybrid is a single point on HSE06's structure. It is r²SCAN with a share of exact exchange that follows the sheet's calculated screening, from 13% at short range to 100% at long range. Spin–orbit coupling is only in the values that name it, which are single points with any moment along the normal. Each listed charge's lowest state in the main cell was tested by our DFT code's search for lower electronic states. A charged cell is corrected to a lone defect by our own form of the dielectric-slab correction (after Komsa and others, Phys. Rev. X 4, 031044), with r²SCAN+rVV10's static polarisabilities and the far atoms' potentials.", "lab_check_and_known_error": "This kind missed its lab check for levels, sites and ionisation energies, and passed it for the type of doping. The levels were measured by tunnelling in Mo and W dichalcogenides on substrates, while these sheets are free, and are themselves uncertain by 0.1 to 0.35 eV. With spin–orbit shifts added, HSE06's one-electron levels missed 21 measured depths by 0.30 eV on average (14% of the gap, against a mark of 10%), mostly by being shallower, and ordered 87% of clearly different pairs rightly. Its charge transition levels missed 12 by 0.29 eV (15%), the screened hybrid's by 0.27 (14%), and both ordered only 55% rightly. HSE06 had the measured type of doping in 24 of 26 cases, and the site, shape or spin in 10 of 14, some of them measured on thicker crystals, and two hosts' ionisation energies missed by 3% on average. Before doubtful measurements were set aside those were 25 of 29, 10 of 15 and, for three hosts, 6%. No formation energy was checked against a measurement. In r²SCAN+rVV10, and mostly in Mo and W dichalcogenides, a cell about twice as large moved formation energies and levels by 0.02 eV on average (under 1% of the mean energy or gap), though a shallow carrier's can move by 0.2. In that functional VASP repeated 49 formation energies to 0.02 eV on average (0.7% of their mean size), and 99 levels to under 0.01 eV (0.3% of the gap). In 59 cases from across this kind, a search with three times the starts found an HSE06 state that was over 0.1 eV lower (4% of a typical gap) at 10 of 195 charges, by up to 0.85 eV, though at none in a Mo or W dichalcogenide.", "definitions": "A defect counts as named while its guests stay near their sites and no other atom leaves its own by most of a bond. Other defects of the same atoms, such as swaps, weren't searched in full. Charge transition levels are thermodynamic, between the lowest shapes and spins found at each charge, and include the weakly screened energy of charging a sheet in vacuum. Of the band gaps, only the screened hybrid's and G₀W₀'s have that energy too, so a level just beyond another method's edge (a negative depth) can be inside a free sheet's gap. The screened hybrid's depths can be a few tenths of an eV too large, as its gap is mostly wider than G₀W₀'s and lacks spin–orbit coupling. A substrate or a dielectric would narrow the gap, and make donors and acceptors shallower. A carrier spreads over the cell if its mean weight on the outer half of the atoms is over 60% of that on all. A charge that is only such a carrier isn't counted, and a method that doesn't hold a charge has no value for its levels. A defect that is positive at mid-gap acts as a donor, and one that is negative as an acceptor, while a neutral one may still be a deep trap. There two charges are given where a level lies within 0.1 eV, and a neutral defect's spread carrier counts as given up. The screening length is 2π times the in-plane polarisability. One-electron levels are Kohn–Sham eigenvalues above that method's valence band, aligned by the far atoms with no charge correction. They're among the ten bands on either side of the last filled one, less those that spread over the cell. Without spin or spin–orbit coupling each holds two electrons. HSE06's solid reservoirs have r²SCAN+rVV10's cells, which are scaled to its own minimum unless they hold layers, chains or molecules. In a limit that is rich in one of the host's elements, the monolayer sets the other's, and no further compound is considered. A method in which the monolayer is unstable against its elements has no such limits. Heights count from the bent sheet, and nearest atoms are in Å from the defect's middle, with z along the normal. Moments are Hirshfeld's. A small v is a vacancy.", "notes": ["Se_i(+2) is counted, in r²SCAN+rVV10 and the runs that start from it, with another shape. There: One Se lies in the sheet's middle plane, in a hollow, with 4 Ga at 2.58 (×2) and 2.61 (×2) Å. Of the host's atoms, these have drawn apart: Ga–Ga from 2.43 to 3.97 Å (×2).", "In the screened hybrid the charge +2 isn't listed as stable, since it's the lowest only at Fermi levels where the perfect sheet itself traps carriers, or within 0.05 eV of those.", "In the screened hybrid the charge +1 is stable over less than 0.15 eV, which is within the method's error."], "host_values": {"lattice_constants_Å": {"HSE06": [3.776], "r²SCAN+rVV10": [3.751], "rev-vdW-DF2": [3.793]}, "bonds_in_HSE06_Å": {"Ga–Ga": [2.46], "Ga–Se": [2.47]}, "band_gap_eV": {"HSE06": 2.85, "screened hybrid": 3.74, "r²SCAN+rVV10": 2.59, "rev-vdW-DF2": 1.86, "r²SCAN+rVV10 with spin–orbit coupling": 2.57, "G₀W₀ from r²SCAN, on HSE06's structure": 3.68}, "valence_band_from_the_vacuum_eV": {"HSE06": -6.31, "screened hybrid": -6.79, "r²SCAN+rVV10": -6.08, "rev-vdW-DF2": -6.02, "r²SCAN+rVV10 with spin–orbit coupling": -6.06}, "static_screening_length_in_r²SCAN+rVV10_Å": 37.5, "carriers_trapped_by_the_perfect_sheet": {"about": "In the same cells and methods, the sheet with no defect was searched for a pair of holes or of electrons that traps itself, from joined atoms and broken bonds, and in HSE06 for a single carrier, from a few distortions. A positive depth means that they are lower trapped than in the band, and a negative one that the state is metastable. No barrier to trapping was calculated, and none of this was checked against a measurement.", "states": [{"carriers": "two electrons", "structure_in_HSE06": "One Ga lies 0.44 Å inwards and 0.91 Å sideways from a site of Ga, with 2 Ga at 2.42 and 2.65 Å and 2 Se at 2.49 Å. From it, that site's other neighbours are 1 Se at 3.48 Å. One Ga lies 0.45 Å inwards and 0.92 Å sideways from a site of Ga, with 2 Ga at 2.42 and 2.65 Å and 2 Se at 2.48 and 2.50 Å. From it, that site's other neighbours are 1 Se at 3.50 Å. Those two sites are 4.51 Å apart.", "transition": "(0/-2)", "below_the_conduction_band_eV": {"HSE06": -0.55, "screened hybrid": -0.11, "r²SCAN+rVV10": -0.57}}, {"carriers": "a hole", "structure_in_HSE06": "No bond is made or broken. The largest moment is 0.08 μB, on Se.", "transition": "(+1/0)", "above_the_valence_band_eV": {"HSE06": -0.27, "screened hybrid": 0.17}}, {"carriers": "two holes", "structure_in_HSE06": "Of the host's atoms, these have drawn apart: Ga–Ga from 2.46 to 4.26 Å.", "transition": "(+2/0)", "above_the_valence_band_eV": {"HSE06": -0.57, "screened hybrid": -0.21, "r²SCAN+rVV10": -0.91}}]}, "formation_energy_eV_per_formula_unit": {"HSE06": -1.42, "r²SCAN+rVV10": -1.26, "rev-vdW-DF2": -1.06}}, "formation_energy_when_neutral_eV": {"from solid Se (P3_121)": {"HSE06": 0.6, "r²SCAN+rVV10": 0.68, "rev-vdW-DF2": 0.67}, "Ga-rich": {"HSE06": 2.02, "r²SCAN+rVV10": 1.94, "rev-vdW-DF2": 1.72}, "Se-rich": {"HSE06": 0.6, "r²SCAN+rVV10": 0.68, "rev-vdW-DF2": 0.67}}, "energy_released_as_the_free_neutral_atom_joins_the_sheet_eV": {"HSE06": 1.76, "r²SCAN+rVV10": 2.02, "rev-vdW-DF2": 2.15}, "charge_with_the_Fermi_level_at_mid_gap": {"HSE06": "0", "screened hybrid": "0", "r²SCAN+rVV10": "0", "rev-vdW-DF2": "0"}, "charges_stable_within_the_gap": {"HSE06": [0], "screened hybrid": [1, 0, -1, -2]}, "charge_transition_levels": [{"transition": "(+2/+1)", "from_the_vacuum_eV": {"HSE06": -6.48, "screened hybrid": -6.65, "r²SCAN+rVV10": -6.75, "rev-vdW-DF2": -6.79, "r²SCAN+rVV10 with spin–orbit coupling": -6.75}, "above_the_valence_band_eV": {"HSE06": -0.16, "screened hybrid": 0.14, "r²SCAN+rVV10": -0.66, "rev-vdW-DF2": -0.77, "r²SCAN+rVV10 with spin–orbit coupling": -0.69}, "below_the_conduction_band_eV": {"HSE06": 3.01, "screened hybrid": 3.6, "r²SCAN+rVV10": 3.25, "rev-vdW-DF2": 2.64, "r²SCAN+rVV10 with spin–orbit coupling": 3.26}, "notes_on_the_results": {"caution": ["In HSE06 and the screened hybrid the perfect sheet's own level for trapped holes is deeper than this one or within 0.2 eV of it, so in this step the defect holds them little better, if at all. At the charge +2, r²SCAN+rVV10 has another shape or spin than HSE06, and rev-vdW-DF2 starts from that."]}}, {"transition": "(+1/0)", "from_the_vacuum_eV": {"HSE06": -6.43, "screened hybrid": -6.49, "r²SCAN+rVV10": -6.31, "rev-vdW-DF2": -6.27, "r²SCAN+rVV10 with spin–orbit coupling": -6.3}, "above_the_valence_band_eV": {"HSE06": -0.12, "screened hybrid": 0.3, "r²SCAN+rVV10": -0.23, "rev-vdW-DF2": -0.25, "r²SCAN+rVV10 with spin–orbit coupling": -0.24}, "below_the_conduction_band_eV": {"HSE06": 2.96, "screened hybrid": 3.43, "r²SCAN+rVV10": 2.82, "rev-vdW-DF2": 2.11, "r²SCAN+rVV10 with spin–orbit coupling": 2.81}, "notes_on_the_results": {"caution": ["In HSE06 and the screened hybrid the perfect sheet's own level for trapped holes is deeper than this one or within 0.2 eV of it, so in this step the defect holds them little better, if at all."]}}, {"transition": "(0/-1)", "from_the_vacuum_eV": {"HSE06": -3.41, "screened hybrid": -3.49, "r²SCAN+rVV10": -3.44, "r²SCAN+rVV10 with spin–orbit coupling": -3.44}, "above_the_valence_band_eV": {"HSE06": 2.9, "screened hybrid": 3.3, "r²SCAN+rVV10": 2.64, "r²SCAN+rVV10 with spin–orbit coupling": 2.62}, "below_the_conduction_band_eV": {"HSE06": -0.06, "screened hybrid": 0.43, "r²SCAN+rVV10": -0.05, "r²SCAN+rVV10 with spin–orbit coupling": -0.05}}, {"transition": "(-1/-2)", "from_the_vacuum_eV": {"HSE06": -3.27, "screened hybrid": -3.31, "r²SCAN+rVV10": -3.27, "r²SCAN+rVV10 with spin–orbit coupling": -3.28}, "above_the_valence_band_eV": {"HSE06": 3.04, "screened hybrid": 3.48, "r²SCAN+rVV10": 2.81, "r²SCAN+rVV10 with spin–orbit coupling": 2.78}, "below_the_conduction_band_eV": {"HSE06": -0.19, "screened hybrid": 0.26, "r²SCAN+rVV10": -0.22, "r²SCAN+rVV10 with spin–orbit coupling": -0.21}}], "agreement_of_the_methods": "HSE06, r²SCAN+rVV10 and rev-vdW-DF2 agree on the sign of the formation energy from the elements, and span 0.08 eV, or 12% of the largest. HSE06, screened hybrid, r²SCAN+rVV10 and rev-vdW-DF2 agree on its charge at mid-gap. From the vacuum, the 4 functionals' (+2/+1) levels span 0.31 eV, or 11% of HSE06's gap. From the vacuum, the 4 functionals' (+1/0) levels span 0.22 eV, or 8% of HSE06's gap. From the vacuum, the 3 functionals' (0/-1) levels span 0.08 eV, or 3% of HSE06's gap. From the vacuum, the 3 functionals' (-1/-2) levels span 0.04 eV, or 1% of HSE06's gap.", "states": [{"charge": 2, "method": "HSE06", "net_spin_μB": 0, "structure": "One Ga lies 0.99 Å outwards and 0.13 Å sideways from a site of Ga, with 3 Se at 2.35 (×2) and 2.37 Å. One Ga lies 0.99 Å outwards and 0.13 Å sideways from a site of Ga, with 3 Se at 2.35 (×2) and 2.37 Å. One Se lies in the sheet's middle plane, bridging two atoms, with 2 Ga at 2.39 Å. Those two sites are 2.46 Å apart, one above the other. Of the host's atoms, these have drawn apart: Ga–Ga from 2.46 to 4.02 Å.", "Bader_charges_e": ["Ga +1.08", "Ga +1.08", "Se -0.95"], "one_electron_levels_in_the_gap_eV": {"HSE06": ["2.19 (×2): empty, 52% on Se, 48% on Ga", "2.55: empty, 52% on Se, 48% on Ga", "2.59: empty, 62% on Ga, 38% on Se", "2.75: empty, 52% on Se, 48% on Ga", "2.84: empty, 63% on Ga, 37% on Se"], "r²SCAN+rVV10 with spin–orbit coupling": ["1.21 (×2): empty", "1.75 (×2): empty", "2.26 (×4): empty", "2.34 (×2): empty", "2.45 (×2): empty", "2.53 (×4): empty"]}, "charge_correction_eV": 2.98, "nearest_atoms": ["Ga 0.39 -0.63 2.22", "Ga 0.39 -0.63 -2.22", "Se -0.78 1.26 0.00", "Se -1.60 -1.86 2.44", "Se -1.60 -1.86 -2.44", "Se 2.39 -1.87 -2.36", "Se 2.38 -1.87 2.36", "Se 0.64 1.56 3.10", "Se 0.64 1.56 -3.10", "Ga -1.43 2.37 -2.01", "Ga -1.43 2.37 2.01", "Ga -3.44 -0.64 1.24", "Ga -3.44 -0.64 -1.24", "Ga 2.29 2.48 1.27", "Ga 2.29 2.48 -1.27", "Ga -1.46 -4.08 1.23", "Ga -1.46 -4.08 -1.23"], "next_states_found": [{"higher_by_eV": {"HSE06": 0.01}, "net_spin_μB": 0, "structure": "One Se lies in the sheet's middle plane, in a hollow, with 4 Ga at 2.58 (×2) and 2.65 (×2) Å. Of the host's atoms, these have drawn apart: Ga–Ga from 2.46 to 4.00 Å and Ga–Ga from 2.46 to 4.03 Å."}]}, {"charge": 1, "method": "HSE06", "net_spin_μB": 1, "structure": "One Se lies in the sheet's middle plane, bridging two atoms, with 2 Ga at 2.35 Å. Of the host's atoms, these have drawn apart: Ga–Ga from 2.46 to 4.36 Å.", "largest_moments_μB": ["Se 0.16", "Ga 0.13", "Ga 0.13", "Se 0.13", "Se 0.13", "Se 0.05", "Se 0.05"], "Bader_charges_e": ["Se -0.89"], "one_electron_levels_in_the_gap_eV": {"HSE06": ["2.74: up, empty, 58% on Ga, 42% on Se", "0.60: down, empty, 61% on Se, 39% on Ga", "2.76: down, empty, 58% on Ga, 42% on Se"], "r²SCAN+rVV10 with spin–orbit coupling": ["0.03: filled", "0.12: empty", "2.38 (×2): empty"]}, "charge_correction_eV": 0.74, "nearest_atoms": ["Se 0.00 0.00 0.00", "Ga -0.36 0.80 2.18", "Ga -0.36 0.80 -2.18", "Ga 1.52 -2.23 -1.35", "Ga 1.52 -2.24 1.35", "Se 1.73 -0.29 2.88", "Se 1.73 -0.29 -2.88", "Ga -2.32 -2.26 1.24", "Ga -2.32 -2.26 -1.24", "Ga 3.33 0.80 1.26", "Ga 3.33 0.80 -1.26", "Se -2.45 -0.29 2.76", "Se -2.45 -0.29 -2.76"], "next_states_found": [{"higher_by_eV": {"HSE06": 0.63}, "net_spin_μB": 1, "structure": "One Se lies in the sheet's middle plane, in a hollow, with 4 Ga at 2.56 Å. Of the host's atoms, these have drawn apart: Ga–Ga from 2.46 to 3.93 Å (×2)."}]}, {"charge": 0, "method": "HSE06", "net_spin_μB": 0, "structure": "One Se lies in the sheet's middle plane, bridging two atoms, with 2 Ga at 2.31 Å. Of the host's atoms, these have drawn apart: Ga–Ga from 2.46 to 4.37 Å.", "Bader_charges_e": ["Se -0.94"], "one_electron_levels_in_the_gap_eV": {"HSE06": ["0.06 (×2): filled, 66% on Se, 34% on Ga", "2.82: empty, 58% on Ga, 42% on Se"], "r²SCAN+rVV10 with spin–orbit coupling": ["0.06 (×4): filled", "2.42 (×2): empty"]}, "nearest_atoms": ["Se 0.00 0.00 0.00", "Ga 0.64 0.38 -2.19", "Ga 0.64 0.38 2.18", "Se -1.43 -0.82 -2.84", "Se -1.43 -0.82 2.84", "Ga -1.31 -2.77 1.25", "Ga -1.31 -2.77 -1.25", "Ga -3.06 0.26 1.25", "Ga -3.06 0.27 -1.25"]}, {"charge": -1, "method": "HSE06", "net_spin_μB": 1, "structure": "One Ga lies 1.49 Å outwards from a site of Ga, with 4 Se at 2.45, 2.56 (×2) and 2.65 Å. From it, that site's other neighbours are 1 Ga at 4.56 Å. One Se lies 0.88 Å inwards and 0.68 Å sideways from a site of Ga, with 2 Ga at 2.30 and 2.45 Å.", "largest_moments_μB": ["Ga 0.34", "Se 0.14", "Se 0.11", "Se 0.11"], "Bader_charges_e": ["Ga +0.83", "Se -0.95"], "one_electron_levels_in_the_gap_eV": {"HSE06": ["0.17: up, filled, 68% on Se, 32% on Ga", "0.21: up, filled, 72% on Se, 28% on Ga", "1.85: up, filled, 52% on Se, 48% on Ga", "0.19: down, filled, 69% on Se, 31% on Ga", "0.23: down, filled, 73% on Se, 27% on Ga", "2.68: down, empty, 51% on Ga, 49% on Se"], "r²SCAN+rVV10 with spin–orbit coupling": ["0.17 (×2): filled", "0.25 (×2): filled", "1.78: filled", "2.33: empty"]}, "charge_correction_eV": 0.72, "nearest_atoms": ["Ga 0.18 0.10 2.74", "Se -0.38 -0.22 0.38", "Ga 0.20 0.12 -1.82", "Se 2.43 -1.12 2.80", "Se 0.24 2.66 2.80", "Se -2.11 -1.22 2.97", "Ga -3.48 -0.02 1.33", "Ga -1.76 -3.01 1.33", "Se -1.82 -1.05 -2.66", "Ga -3.49 0.02 -1.15", "Ga -1.74 -3.03 -1.16", "Ga 2.10 -3.02 1.32", "Ga -1.57 3.33 1.32", "Ga 3.94 0.07 1.31", "Ga 2.03 3.38 1.31"], "next_states_found": [{"higher_by_eV": {"HSE06": 0.24}, "net_spin_μB": 1, "structure": "One Ga lies 0.21 Å outwards and 1.12 Å sideways from a site of Ga, with 3 Se at 2.30 and 2.44 (×2) Å and 2 Ga at 2.92 Å. From it, that site's other neighbours are 1 Ga at 3.63 Å and 1 Se at 4.00 Å. One Se lies 1.02 Å inwards and 0.82 Å sideways from a site of Ga, with 2 Ga at 2.30 Å."}]}, {"charge": -2, "method": "HSE06", "net_spin_μB": 0, "structure": "One Ga lies 0.87 Å from the sheet's middle plane, with 3 Se at 2.36 and 2.63 (×2) Å and 2 Ga at 2.81 Å. One Se lies 0.97 Å inwards and 0.88 Å sideways from a site of Ga, with 2 Ga at 2.31 and 2.36 Å. From it, that site's other neighbours are 3 Se at 3.20 and 3.76 (×2) Å.", "Bader_charges_e": ["Ga +0.48", "Se -0.85"], "one_electron_levels_in_the_gap_eV": {"HSE06": ["0.02: filled, 70% on Se, 30% on Ga", "0.11: filled, 65% on Se, 35% on Ga", "0.33: filled, 70% on Se, 30% on Ga", "0.57: filled, 86% on Se, 14% on Ga", "1.26: filled, 53% on Ga, 46% on Se"], "r²SCAN+rVV10 with spin–orbit coupling": ["0.04 (×2): filled", "0.11 (×2): filled", "0.34 (×2): filled", "0.68 (×2): filled", "1.18 (×2): filled"]}, "charge_correction_eV": 2.92, "nearest_atoms": ["Ga 1.06 0.61 -0.90", "Se -0.91 -0.53 -0.26", "Ga -0.29 -0.17 1.94", "Se 1.93 -1.16 -2.65", "Se -0.04 2.25 -2.65", "Ga 1.76 3.29 -1.38", "Ga 3.73 -0.12 -1.38", "Ga -2.16 -3.19 -1.34", "Ga -3.85 -0.27 -1.34", "Se -2.47 -1.42 -2.90", "Ga 3.53 -0.05 1.07", "Ga 1.72 3.09 1.07", "Ga -2.14 -3.25 1.17", "Ga -3.88 -0.22 1.17", "Se 3.72 2.15 -2.42", "Se -2.30 -1.33 2.80", "Ga 1.73 -3.16 -1.31", "Ga -1.88 3.08 -1.31"]}], "lowest_neutral_shapes_of_the_search": [{"method": "r²SCAN+rVV10, roughly, in the small cell", "above_the_lowest_eV": 0.0, "net_spin_μB": 0, "structure": "One Se lies in the sheet's middle plane, bridging two atoms, with 2 Ga at 2.30 Å. Of the host's atoms, these have drawn apart: Ga–Ga from 2.43 to 4.39 Å."}, {"method": "r²SCAN+rVV10, roughly, in the small cell", "above_the_lowest_eV": 1.98, "net_spin_μB": 0, "structure": "One Se lies 0.90 Å from the sheet's middle plane, bridging two atoms, with 4 Ga at 2.28, 2.83 (×2) and 2.85 Å and 1 Se at 2.41 Å. Of the host's atoms, these have drawn apart: Ga–Se from 2.46 to 4.08 Å."}], "run_times": ["r²SCAN+rVV10 single point in our DFT code (48 atoms): 17 s on 4 vCPUs (AMD EPYC).", "r²SCAN+rVV10 rough relaxations of the search, up to eight in turn, in our DFT code, 16 runs (49 atoms): 47 to 2,135 s each on 4 vCPUs (AMD EPYC, Intel Xeon).", "relaxations with a learned potential, and not DFT (49 atoms): 7 s on one shared H100.", "relaxations with the learned potential PET-MAD, and not DFT (49 atoms): 153 s on 16 vCPUs (AMD EPYC).", "r²SCAN+rVV10 single point in our DFT code, 7 runs (144 to 145 atoms): 63 to 176 s each on 16 vCPUs (AMD EPYC, Intel Xeon).", "r²SCAN+rVV10 relaxation in our DFT code, 9 runs (145 atoms): 144 to 409 s each on 16 vCPUs (AMD EPYC, Intel Xeon).", "HSE06 single point in our DFT code (144 atoms): 14 s on one H200.", "HSE06 relaxation in our DFT code, 7 runs (145 atoms): 212 to 954 s each on 16 vCPUs (AMD EPYC, Intel Xeon).", "HSE06 relaxation in our DFT code, 9 runs (145 atoms): 16 to 41 s each on one H200.", "HSE06 search for a lower electronic state in our DFT code, 3 runs (145 atoms): 1,761 to 3,303 s each on 32 vCPUs (Intel Xeon).", "r²SCAN+rVV10 search for a lower electronic state in our DFT code, 5 runs (145 atoms): 195 to 460 s each on 16 vCPUs (AMD EPYC, Intel Xeon).", "screened hybrid single point in our DFT code (144 atoms): 48 s on one H200.", "screened hybrid single point with a search for a lower electronic state in our DFT code, 2 runs (145 atoms): 1,716 to 1,891 s each on 32 vCPUs (AMD EPYC).", "rev-vdW-DF2 single point in our DFT code (144 atoms): 47 s on 16 vCPUs (AMD EPYC).", "rev-vdW-DF2 relaxation with a search for a lower electronic state in our DFT code, 5 runs (145 atoms): 83 to 558 s each on 16 vCPUs (AMD EPYC).", "r²SCAN+rVV10 spin–orbit single point in our DFT code (144 atoms): 16 s on one H200.", "r²SCAN+rVV10 spin–orbit single point with a search for a lower electronic state in our DFT code, 2 runs (145 atoms): 228 to 320 s each on 32 vCPUs (Intel Xeon).", "HSE06 search for a lower electronic state in our DFT code, 2 runs (145 atoms): 41 to 42 s each on one H200.", "screened hybrid single point with a search for a lower electronic state in our DFT code, 3 runs (145 atoms): 62 to 154 s each on one H200.", "r²SCAN+rVV10 spin–orbit single point with a search for a lower electronic state in our DFT code, 3 runs (145 atoms): 15 to 50 s each on one H200.", "HSE06 search for a lower electronic state in our DFT code (145 atoms): 55 s on one H100."]}